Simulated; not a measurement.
{"formula": "RuRhPt2", "space_group": "P4mm", "property": "orbital make-up of the electronic states", "method": {"name": "r²SCAN, with Löwdin's projections of the states", "program": "our DFT code", "known_error": "In our tests on 61 crystals, our DFT code and VASP agreed within 0.05 eV on a centre and 1 point on a share nine times in ten, but another choice of orbitals often changes a share by 10 to 60% of itself, and typically moves a centre by 0.1 eV, or by 0.3 for an early metal's d and 0.7 for a metal's p."}, "notes": ["Our DFT code projects the states on free atoms' orbitals, made orthogonal by Löwdin's method, and our own script averages over energy, so counts and shares are approximate.", "A shell's centre is the mean energy of the middle 80% of its filled states, over all its element's atoms, and its marks are the means around their 10% and 90% points. Its count includes its share of the bonds, so a formally empty shell has one too.", "Energies are from the Fermi level, and states are counted down to −12 eV. A shell may have gaps between its marks, so its centre is a mean and needn't be a level. Weight in a distant band can pull a mark far out, and the centre too.", "Densities of states are of both spins, and are converged to about 5%, except beside narrow peaks and in dips. Those at the Fermi level are averaged over about 0.1 eV, so beside a steep edge they take in its tail.", "The rest of the states lies in shells that aren't named, such as most elements' outer s, or in no orbital, as between the atoms. Most metals' empty p shells aren't projected on, so their neighbours' counts and shares take in part of that weight.", "These states are calculated without spin–orbit coupling, which would split Pt 5d."], "values": {"filled_shells": {"Ru 4d": {"electrons_per_atom": 7.1, "centre_eV": -3.28, "lower_mark_eV": -6.0, "upper_mark_eV": -0.7}, "Rh 4d": {"electrons_per_atom": 8.1, "centre_eV": -3.26, "lower_mark_eV": -5.7, "upper_mark_eV": -0.8}, "Pt 5d": {"electrons_per_atom": 8.9, "centre_eV": -3.67, "lower_mark_eV": -6.3, "upper_mark_eV": -1.0}}, "states_at_the_fermi_level_per_eV_per_atom": 0.85, "mean_states_per_eV_per_atom_in_ranges_from_the_fermi_level": {"−1.5 to 0 eV": 1.08, "−0.3 to 0 eV": 0.84, "0 to 0.3 eV": 1.03, "0 to 1.5 eV": 0.95}, "shares_at_the_fermi_level_percent": {"Pt 5d": 36, "Ru 4d": 31, "Rh 4d": 27, "the rest": 6}, "states_at_the_fermi_level_per_eV_per_atom_of_its_element": {"Ru 4d": 1.06, "Rh 4d": 0.92, "Pt 5d": 0.61}}, "structure": {"cell": {"a": 2.716, "c": 7.829}, "sites": [["Ru", "1a", 0, 0, 0], ["Rh", "1b", 0.5, 0.5, 0.2274], ["Pt", "1a", 0, 0, 0.4847], ["Pt", "1b", 0.5, 0.5, 0.7527]], "relaxed_in": "r²SCAN", "starting_structure": "a calculated one from the Alexandria database"}, "ground_state": {"method": "r²SCAN", "program": "our DFT code", "energy_above_hull_meV_per_atom": 0, "magnetic_order": "none"}, "notes_on_the_results": {"notes": ["Within 1.5 eV of the Fermi level the density of states, per eV and atom and averaged over about 0.1 eV, is highest (1.49) at +0.60 eV. Within 1.5 eV of the Fermi level it is lowest (0.30) at the upper end of that range."]}, "run_times": {"this_property": ["Our DFT code, r²SCAN single point with density of states (4 atoms, 845 k-points, 5,184-point k-mesh for the density of states): 35 s on 4 vCPUs (AMD EPYC)."]}}